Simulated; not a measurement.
{"formula": "Y2Pt", "space_group": "Pnma", "property": "relaxed structure and formation energy", "method": {"name": "r²SCAN", "program": "dft", "known_error": "On alloys and other crystals with few anions or none in our tests, it missed measured formation enthalpies by 0.05 eV per atom and volumes by 1.5% on average."}, "notes": ["A learned potential took the relaxation's first steps, and DFT finished it. No distortion of lower symmetry was looked for, except any that an order of spins or orbitals brings, so the crystal may be unstable against one.", "The values with spin–orbit coupling rest on a further run, with no atom moved. All the others leave it out.", "The hull is built from a list of measured and predicted phases of these elements, in the same method. Most of those were relaxed by a learned potential and then loosely by DFT, which in a few left the potential's cell as it was.", "In our tests the cohesive energies of 22 transition metals missed by 0.4 eV per atom on average, and a compound carries its elements' errors in proportion.", "The states at the Fermi level are averaged over about 0.1 eV.", "A label such as Y1 counts that element's sites, in the structure's order.", "The formation energy is relative to hcp Y (ferromagnetic in r²SCAN, unlike the real metal; the moments lower it by about 40 meV per atom) and fcc Pt.", "Our list of phases has no other structure of this formula, so none was compared."], "values": {"formation_energy_eV_per_atom": -0.998, "energy_above_hull_meV_per_atom": 0, "cohesive_energy_eV_per_atom": 5.64, "band_gap_eV": 0.0, "states_at_fermi_level_per_eV_per_atom": 0.93, "unenhanced_sommerfeld_coefficient_mJ_per_K2_per_mol_of_atoms": 2.19, "density_g_per_cm3": 8.2, "volume_Å3_per_atom": 25.18, "magnetic_order": "none", "formation_energy_with_spin_orbit_eV_per_atom": -0.991, "band_gap_with_spin_orbit_eV": 0.0, "states_at_fermi_level_with_spin_orbit_per_eV_per_atom": 0.95, "dimensions_of_bonding": 3, "is_polar": false, "nearest_neighbours_Å": {"Y–Pt": 2.81}, "neighbours": {"Y1": "3 Pt (1 at 2.81 and 2 at 3.06 Å) and 5 Y (1 at 3.41, 2 at 3.44 and 2 at 3.54 Å)", "Y2": "4 Pt (1 at 2.87, 1 at 2.95 and 2 at 2.97 Å) and 7 Y at 3.41 to 3.54 Å", "Pt": "7 Y at 2.81 to 3.06 Å"}, "lowest_mixture_of_other_formulas": [{"formula": "Y5Pt3", "space_group": "P4/ncc", "share_of_atoms": 0.533, "formation_energy_eV_per_atom": -1.088, "structure_is_from": "Alexandria"}, {"formula": "Y5Pt2", "space_group": "C2/c", "share_of_atoms": 0.467, "formation_energy_eV_per_atom": -0.857, "structure_is_from": "Alexandria"}], "energy_above_that_mixture_meV_per_atom": -18}, "structure": {"cell": {"a": 7.15, "b": 4.801, "c": 8.801}, "sites": [["Y", "4c", 0.0085, 0.25, 0.1659], ["Y", "4c", 0.1427, 0.25, 0.5826], ["Pt", "4c", 0.2411, 0.25, 0.9083]], "relaxed_in": "r²SCAN", "before_relaxation": {"source": "a calculated one from the Materials Project", "space_group": "Pnma", "cell": {"a": 7.165, "b": 4.786, "c": 8.815}, "sites": [["Y", "4c", 0.0089, 0.25, 0.1661], ["Y", "4c", 0.1427, 0.25, 0.582], ["Pt", "4c", 0.2407, 0.25, 0.9076]]}}, "notes_on_the_results": {"notes": ["The relaxed crystal is itself among the listed phases, one from the Materials Project, and the Materials Project or the COD lists a sample in its space group.", "No lower state came from starting with parallel or opposed spins."]}, "run_times": {"relaxation_and_ground_state": ["r²SCAN single point, 15 runs (12 atoms): from 8 s (108 k-points, light settings) to 2.4 min (108 k-points, spin-polarised, light settings) on 4 vCPUs (AMD EPYC), summing to 18 min.", "r²SCAN single point, 3 runs (12 atoms, 108 k-points, spin-polarised, light settings): 27 to 60 s each on 16 vCPUs, summing to 2.1 min.", "r²SCAN relaxation (12 atoms, 144 k-points, 6 steps): 61 s on 16 vCPUs (Intel Xeon).", "r²SCAN single point with band energies (12 atoms, 144 k-points, bands at 162 k-points): 11 s on 16 vCPUs (AMD EPYC).", "r²SCAN single point with density of states (12 atoms, 72 k-points, 576-point k-mesh for the density of states): 7 s on 16 vCPUs (AMD EPYC).", "r²SCAN+SOC single point with density of states (12 atoms, 72 k-points, 576-point k-mesh for the density of states): 1.7 min on 16 vCPUs (AMD EPYC).", "Together these used 2.5 vCPU-hours."]}}